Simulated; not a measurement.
{"formula": "MgRhSi", "space_group": "P4/nmm", "property": "Bader charges", "method": {"name": "r²SCAN, with Bader's analysis of the density", "program": "our DFT code", "known_error": "In our tests on over 100 crystals, our DFT code's and VASP's mean charges of an element differed by 0.01 e in the median, and by about 0.3 e at most, in perchlorates, where our DFT code's match a calculation with all the electrons."}, "notes": ["A Bader charge is not an oxidation state: in a salt it's usually smaller, and in an alloy it also counts how the atoms share the space.", "Our own script averages the atoms' charges, and gives any maximum of the density on a bond between two like atoms of a non-metal or metalloid to those atoms.", "Electrons between the atoms, as in an electride, count as an atom's unless the density has a maximum there."], "caution": "The crystal's structure or ground state is in some doubt; see the notes after the results.", "structure": {"origin_choice": 2, "cell": {"a": 3.998, "c": 6.109}, "sites": [["Mg", "2c", 0.25, 0.25, 0.3298], ["Rh", "2a", 0.75, 0.25, 0], ["Si", "2c", 0.25, 0.25, 0.7782]], "relaxed_in": "r²SCAN", "starting_structure": "a calculated one from the Open Quantum Materials Database"}, "values": {"mean_charges_e": {"Mg": 1.59, "Rh": -1.23, "Si": -0.36}, "mean_basin_volumes_Å3": {"Mg": 6.4, "Rh": 19.9, "Si": 22.5}}, "ground_state": {"method": "r²SCAN", "program": "our DFT code", "energy_above_hull_meV_per_atom": 79, "magnetic_order": "none"}, "notes_on_the_results": {"notes": ["The remaining notes are on the crystal's structure and ground state.", "The crystal lies 79 meV per atom above another structure of this formula, one from OQMD in space group Pnma."]}, "run_times": {"this_property": ["Our DFT code, r²SCAN single point with Bader charges (6 atoms, 968 k-points): 15 s on 4 vCPUs (Intel Xeon)."]}}